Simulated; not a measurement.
{"formula": "PrAgAl2", "space_group": "R-3m", "property": "orbital make-up of the electronic states", "method": {"name": "r²SCAN, with Löwdin's projections of the states", "program": "our DFT code", "known_error": "In our tests on 61 crystals, our DFT code and VASP agreed within 0.05 eV on a centre and 1 point on a share nine times in ten, but another choice of orbitals often changes a share by 10 to 60% of itself, and typically moves a centre by 0.1 eV, or by 0.3 for an early metal's d and 0.7 for a metal's p."}, "notes": ["Our DFT code projects the states on free atoms' orbitals, made orthogonal by Löwdin's method, and our own script averages over energy, so counts and shares are approximate.", "A shell's centre is the mean energy of the middle 80% of its filled states, over all its element's atoms, and its marks are the means around their 10% and 90% points. Its count includes its share of the bonds, so a formally empty shell has one too.", "Energies are from the Fermi level, and states are counted down to −12 eV, or −17 for Pr 5d and Al 3p. A shell may have gaps between its marks, so its centre is a mean and needn't be a level. Weight in a distant band can pull a mark far out, and the centre too.", "Densities of states are of both spins, and are converged to about 5%, except beside narrow peaks and in dips. Those at the Fermi level are averaged over about 0.1 eV, so beside a steep edge they take in its tail.", "The rest of the states lies in shells that aren't named, such as most elements' outer s, or in no orbital, as between the atoms. Most metals' empty p shells aren't projected on, so their neighbours' counts and shares take in part of that weight.", "The d shell of Pr is wide enough to take in part of the neighbours' states, so its weight in the filled states and at the Fermi level can be too high.", "The remaining notes are on the crystal's structure and ground state.", "Pr is calculated as trivalent, with its 4f electrons held in the core, so their moment and levels are left out. Its PAW file is pslibrary's, regenerated with an added f projector that was set by agreement with VASP."], "values": {"filled_shells": {"Pr 5d": {"electrons_per_atom": 2.4, "centre_eV": -1.83, "lower_mark_eV": -5.6, "upper_mark_eV": -0.2}, "Ag 4d": {"electrons_per_atom": 9.7, "centre_eV": -5.5, "lower_mark_eV": -6.3, "upper_mark_eV": -4.5}, "Al 3p": {"electrons_per_atom": 2.3, "centre_eV": -2.82, "lower_mark_eV": -6.7, "upper_mark_eV": -0.6}}, "states_at_the_fermi_level_per_eV_per_atom": 0.55, "mean_states_per_eV_per_atom_in_ranges_from_the_fermi_level": {"−1.5 to 0 eV": 0.54, "−0.3 to 0 eV": 0.53, "0 to 0.3 eV": 0.57, "0 to 1.5 eV": 0.34}, "shares_at_the_fermi_level_percent": {"Pr 5d": 50, "Al 3p": 33, "Ag 4d": 3, "the rest": 13}, "states_at_the_fermi_level_per_eV_per_atom_of_its_element": {"Pr 5d": 1.11, "Ag 4d": 0.071, "Al 3p": 0.37}}, "structure": {"cell": {"a": 5.669, "c": 26.866}, "sites": [["Pr", "3a", 0, 0, 0], ["Pr", "6c", 0, 0, 0.1415], ["Ag", "3b", 0, 0, 0.5], ["Ag", "6c", 0, 0, 0.3353], ["Al", "18h", 0.1641, 0.8359, 0.2512]], "relaxed_in": "r²SCAN", "starting_structure": "a calculated one from the Materials Project"}, "ground_state": {"method": "r²SCAN", "program": "our DFT code", "energy_above_hull_meV_per_atom": 16, "magnetic_order_without_4f_moments": "none"}, "notes_on_the_results": {"notes": ["Within 1.5 eV of the Fermi level the density of states, per eV and atom and averaged over about 0.1 eV, is highest (0.67) at −1.35 eV. It stays above half of that from −2.33 to +0.38 eV, which reaches beyond those 1.5 eV. Within 1.5 eV of the Fermi level it is lowest (0.11) at +1.00 eV."]}, "run_times": {"this_property": ["Our DFT code, r²SCAN single point with density of states (12 atoms, 8×8×8 k-mesh, 14×14×14 k-mesh for the density of states): 32 s on 16 vCPUs (AMD EPYC)."]}}